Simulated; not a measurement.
{"formula": "CaLa7Sc8O24", "space_group": "Pm", "property": "electric field gradients and quadrupole couplings", "method": {"name": "r²SCAN", "program": "dft", "known_error": "In our tests on 74 crystals, none a known magnet or with a U, 83 quadrupole couplings lay typically 10% from the measured ones, but small ones can be far off, and in four salts with nearly degenerate d orbitals Fe's Mössbauer splittings were mostly 1.6 to 3 times too large."}, "notes": ["The gradients are for atoms at rest. Vzz is the tensor's principal value of largest size. A coupling is the size of eQVzz/h, for the isotope's tabulated quadrupole moment Q (Stone, IAEA, INDC(NDS)-0833, 2021). A site's number counts its element's sites in the structure's order.", "The gradients are those of the magnetic state, whose order, uneven filling of the orbitals or slight distortion can give a site a gradient or an asymmetry that the structure's symmetry forbids. Where it makes a site's atoms differ, the largest is given. An NQR line leaves out the hyperfine field of that order, which would split it.", "The remaining notes are on the crystal's structure and ground state.", "Without a U, r²SCAN can turn an insulating oxide or halide with moments into a metal.", "r²SCAN can give a metal moments that are too large, or that the real one lacks, and can choose the wrong order."], "caution": "Some of these results are doubtful; see the notes after them.", "values": {"sites": {"Ca": {"Vzz_1e21_V_per_m2": -2.9, "asymmetry": 0.07, "isotope": "43Ca", "quadrupole_coupling_size_MHz": 2.86, "highest_NQR_line_MHz": 0.612}, "La1": {"Vzz_1e21_V_per_m2": -10.5, "asymmetry": 0.09, "isotope": "139La", "quadrupole_coupling_size_MHz": 52.1, "highest_NQR_line_MHz": 11.2}, "La2": {"Vzz_1e21_V_per_m2": -12.7, "asymmetry": 0.05, "isotope": "139La", "quadrupole_coupling_size_MHz": 63.4, "highest_NQR_line_MHz": 13.6}, "La3": {"Vzz_1e21_V_per_m2": -11.4, "asymmetry": 0.02, "isotope": "139La", "quadrupole_coupling_size_MHz": 56.9, "highest_NQR_line_MHz": 12.2}, "La4": {"Vzz_1e21_V_per_m2": -9.42, "asymmetry": 0.19, "isotope": "139La", "quadrupole_coupling_size_MHz": 46.9, "highest_NQR_line_MHz": 10.0}, "La5": {"Vzz_1e21_V_per_m2": -12.0, "asymmetry": 0.07, "isotope": "139La", "quadrupole_coupling_size_MHz": 59.7, "highest_NQR_line_MHz": 12.8}, "La6": {"Vzz_1e21_V_per_m2": -11.2, "asymmetry": 0.46, "isotope": "139La", "quadrupole_coupling_size_MHz": 55.6, "highest_NQR_line_MHz": 11.7}, "La7": {"Vzz_1e21_V_per_m2": -13.2, "asymmetry": 0.04, "isotope": "139La", "quadrupole_coupling_size_MHz": 65.7, "highest_NQR_line_MHz": 14.1}, "Sc1": {"Vzz_1e21_V_per_m2": 0.89, "asymmetry": 0.67, "Vzz_axis": "at 70° to its shortest bond (to O)", "isotope": "45Sc", "quadrupole_coupling_size_MHz": 4.71, "highest_NQR_line_MHz": 0.961}, "Sc2": {"Vzz_1e21_V_per_m2": -0.66, "asymmetry": 0.87, "Vzz_axis": "at 31° to its shortest bond (to O)", "isotope": "45Sc", "quadrupole_coupling_size_MHz": 3.52, "highest_NQR_line_MHz": 0.693}, "Sc3": {"Vzz_1e21_V_per_m2": -0.62, "asymmetry": 0.99, "isotope": "45Sc", "quadrupole_coupling_size_MHz": 3.27, "highest_NQR_line_MHz": 0.627}, "Sc4": {"Vzz_1e21_V_per_m2": 0.53, "asymmetry": 0.65, "Vzz_axis": "at 74° to its shortest bond (to O)", "isotope": "45Sc", "quadrupole_coupling_size_MHz": 2.81, "highest_NQR_line_MHz": 0.576}, "O1": {"Vzz_1e21_V_per_m2": -0.93, "asymmetry": 0.93, "isotope": "17O", "quadrupole_coupling_size_MHz": 0.577, "highest_NQR_line_MHz": 0.154}, "O2": {"Vzz_1e21_V_per_m2": -0.98, "asymmetry": 0.6, "isotope": "17O", "quadrupole_coupling_size_MHz": 0.608, "highest_NQR_line_MHz": 0.172}, "O3": {"Vzz_1e21_V_per_m2": 1.06, "asymmetry": 0.1, "isotope": "17O", "quadrupole_coupling_size_MHz": 0.658, "highest_NQR_line_MHz": 0.197}, "O4": {"Vzz_1e21_V_per_m2": 0.7, "asymmetry": 0.34, "isotope": "17O", "quadrupole_coupling_size_MHz": 0.433, "highest_NQR_line_MHz": 0.127}, "O5": {"Vzz_1e21_V_per_m2": 1.06, "asymmetry": 0.24, "isotope": "17O", "quadrupole_coupling_size_MHz": 0.659, "highest_NQR_line_MHz": 0.195}, "O6": {"Vzz_1e21_V_per_m2": 0.82, "asymmetry": 0.06, "isotope": "17O", "quadrupole_coupling_size_MHz": 0.508, "highest_NQR_line_MHz": 0.152}, "O7": {"Vzz_1e21_V_per_m2": 0.8, "asymmetry": 0.23, "isotope": "17O", "quadrupole_coupling_size_MHz": 0.497, "highest_NQR_line_MHz": 0.148}, "O8": {"Vzz_1e21_V_per_m2": 1.02, "asymmetry": 0.51, "isotope": "17O", "quadrupole_coupling_size_MHz": 0.629, "highest_NQR_line_MHz": 0.18}, "O9": {"Vzz_1e21_V_per_m2": 1.41, "asymmetry": 0.36, "isotope": "17O", "quadrupole_coupling_size_MHz": 0.875, "highest_NQR_line_MHz": 0.256}, "O10": {"Vzz_1e21_V_per_m2": 1.44, "asymmetry": 0.42, "isotope": "17O", "quadrupole_coupling_size_MHz": 0.889, "highest_NQR_line_MHz": 0.258}, "O11": {"Vzz_1e21_V_per_m2": 1.64, "asymmetry": 0.2, "isotope": "17O", "quadrupole_coupling_size_MHz": 1.02, "highest_NQR_line_MHz": 0.302}, "O12": {"Vzz_1e21_V_per_m2": 1.58, "asymmetry": 0.28, "isotope": "17O", "quadrupole_coupling_size_MHz": 0.975, "highest_NQR_line_MHz": 0.288}, "O13": {"Vzz_1e21_V_per_m2": 1.4, "asymmetry": 0.44, "isotope": "17O", "quadrupole_coupling_size_MHz": 0.864, "highest_NQR_line_MHz": 0.25}, "O14": {"Vzz_1e21_V_per_m2": 1.85, "asymmetry": 0.24, "isotope": "17O", "quadrupole_coupling_size_MHz": 1.14, "highest_NQR_line_MHz": 0.339}, "O15": {"Vzz_1e21_V_per_m2": 1.38, "asymmetry": 0.66, "isotope": "17O", "quadrupole_coupling_size_MHz": 0.854, "highest_NQR_line_MHz": 0.239}, "O16": {"Vzz_1e21_V_per_m2": 1.79, "asymmetry": 0.34, "isotope": "17O", "quadrupole_coupling_size_MHz": 1.11, "highest_NQR_line_MHz": 0.325}}}, "structure": {"cell": {"a": 8.094, "b": 8.083, "c": 8.105, "beta": 91.25}, "sites": [["Ca", "1a", -0.0001, 0, 0.0002], ["La", "1a", 0.0112, 0, 0.5102], ["La", "1a", 0.4995, 0, 0.4992], ["La", "1a", 0.5121, 0, 0.0084], ["La", "1b", 0.4529, 0.5, 0.0429], ["La", "1b", 0.4658, 0.5, 0.5553], ["La", "1b", 0.9557, 0.5, 0.5461], ["La", "1b", 0.9661, 0.5, 0.0558], ["Sc", "2c", 0.2308, 0.2472, 0.7798], ["Sc", "2c", 0.2309, 0.2471, 0.2744], ["Sc", "2c", 0.7341, 0.2486, 0.2745], ["Sc", "2c", 0.7362, 0.2477, 0.7798], ["O", "1a", 0.1631, 0, 0.2445], ["O", "1a", 0.2624, 0, 0.8438], ["O", "1a", 0.6685, 0, 0.7426], ["O", "1a", 0.7625, 0, 0.3464], ["O", "1b", 0.2032, 0.5, 0.7132], ["O", "1b", 0.2976, 0.5, 0.3107], ["O", "1b", 0.6994, 0.5, 0.2126], ["O", "1b", 0.7957, 0.5, 0.811], ["O", "2c", 0.1911, 0.308, 0.0269], ["O", "2c", 0.2785, 0.198, 0.5267], ["O", "2c", 0.4825, 0.1971, 0.2304], ["O", "2c", 0.4835, 0.2988, 0.8234], ["O", "2c", 0.6863, 0.3017, 0.5268], ["O", "2c", 0.7817, 0.1963, 0.0275], ["O", "2c", 0.9829, 0.2054, 0.7234], ["O", "2c", 0.9828, 0.3041, 0.3227]], "relaxed_in": "r²SCAN", "starting_structure": "a guess, made by putting other elements into another crystal's structure, and relaxing or resizing it with learned potentials"}, "ground_state": {"method": "r²SCAN", "program": "dft", "energy_above_hull_meV_per_atom": 27, "magnetic_order": "ferromagnetic", "kind_of_order_is_decided_in_this_method": false}, "notes_on_the_results": {"notes": ["At Ca, La1, La2, La3, La4, La5, La6, La7, O1, O2, O3, O4, O5, O6, O7, O8, O9, O10, O11, O12, O13, O14, O15 and O16, a coarser mesh of k-points may change the gradient by up to a quarter, or by 0.04 × 10²¹ V/m² where it is small.", "Where the asymmetry is near 1, Vzz's sign and axis say little.", "The remaining notes are on the crystal's structure and ground state.", "The magnetic order is undecided, since no order with opposed spins was tried.", "The ground state's Fermi level lies less than 0.1 eV below a gap of about 4.5 eV, with 1 hole between them for every 40 atoms. A functional without exact exchange, or a high symmetry, can spread out a carrier that the real crystal traps."]}, "run_times": {"this_property": ["r²SCAN single point with electric field gradients, 2 runs (40 atoms, spin-polarised): 2.4 min (96 k-points) and 5.9 min (200 k-points) on 16 vCPUs (AMD EPYC)."]}}